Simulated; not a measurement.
{"fragment": "CoCp2", "formula": "CoC10H10", "covered_by": "Co*, 32 in the cell, or 20.5 a nm²", "abbreviations": {"Cp": "cyclopentadienyl, C5H5"}, "face": "CoSi(100)", "about": "Part of a network of reactions for the thermal atomic layer deposition of CoSi on itself. The slab was cut from the crystal at rev-vdW-DF2's lattice (a = 4.419 Å), and is 7.5 Å thick, with its lowest 50% of atoms held and Co and Si outermost. In rev-vdW-DF2 it had the lowest surface energy, by only 1 to 3%, of 29 endings of 6 low-index faces that aren't polar, each in its smallest cell, at chemical potentials midway between those of the film's equilibria with its two neighbouring solids. In rev-vdW-DF2's tests of this slab with Cl, CO and an adatom, a finer k-mesh than the energies' moved an energy of adsorption by up to 0.008 eV (0.5%), a wider cell (where the site was the same) by 0.005 eV (0.3%), and more held layers by 0.01 eV (0.7%), where the percentages are of those energies' mean size. The clean slab has no moment in rev-vdW-DF2, but r²SCAN+rVV10 has a magnetic state that is 20 meV an atom lower, which isn't used.", "method": "Plane-wave PAW DFT in our DFT code. rev-vdW-DF2 made the structures and vibrations, from starts that learned potentials proposed, and r²SCAN+rVV10, optB88-vdW and RPBE are single points on those structures. optB88-vdW is close kin to rev-vdW-DF2, so their agreement shows little. RPBE has no dispersion, so it binds large fragments too weakly, to the slab and to each other. A star marks what is adsorbed. Energies are electronic, with no zero-point energy unless they say so. PET-MAD ran with D3 dispersion. The slab is Co64Si64, with its lowest 64 atoms held, in a cell of 1.56 nm² by 30 Å, with a dipole correction. Its k-mesh is 2×2 shifted for structures and 2×2 shifted for energies, which are extrapolated from a Gaussian smearing of 0.2 eV. Each energy had a search for lower electronic states. rev-vdW-DF2's also tested for a magnet, and the other methods have spin only where it found one. In a bond or a structure the slab's atoms are marked (s) and the layer's (l), and z is from the slab's highest atom under the layer alone. Atoms count as bonded within 1.22 times the sum of their covalent radii plus 0.1 Å, and hollows of different stacking aren't told apart. Wavenumbers are with the slab held still, so by the reduced mass the stretch of a bond to one of its atoms is too low, by up to about half where that atom is much the lighter. The layer is held still too, so the stretch of a heavy atom's bond to one of its light atoms can be several times too low. The layer serves as the surface. Its atoms stay near their places in the lowest arrangement found in which all touch the slab, and none of the slab's moves by over about 1.8 Å. Each energy is taken against that layer alone. Whatever the equation names is added to the whole layer. Whether such a layer would form, or last at a process's temperature, isn't tested here.", "the_layer_alone_in_rev-vdW-DF2": {"copies_by_their_bonds": {"Co to 1 Co and 1 Si": 16, "Co to 2 Co and 3 Si": 8, "Co to 3 Co and 2 Si": 8}, "contacts_of_bonding_length_between_copies": {"Co–Co": 96}}, "known_errors": ["Against 9 binding energies of H, O and small molecules on Ru, Rh and Ir, derived from measurements, the mean absolute error was 0.33 eV (29% of the mean size) in rev-vdW-DF2, 0.49 (43%) in r²SCAN+rVV10, 0.33 (29%) in optB88-vdW and 0.29 (25%) in RPBE. In rev-vdW-DF2, all of them were too strong. RPBE's error is mostly that of NH₃ and two alkanes, which it binds too weakly or not at all. In rev-vdW-DF2, 7 differences between them of over 0.2 eV (0.61 on average) were 25% off, and 100% had the right sign. So rev-vdW-DF2 missed our pass mark (0.2 eV and 25%, with differences under 50% off and 85% right in sign). Trends between faces are barely tested. No measured case had a halogen, a precursor or a large ligand, or was on Mo or a compound.", "In all 26 whole reactions that were checked against tabulated enthalpies (of metal halides, carbonyls and RuO₄), all four methods put the way from the gaseous precursor to the film too far uphill, by a mean 1.6 to 1.9 eV a molecule (47% to 57% of the mean size). Their spread doesn't show this error, and how it's shared among the steps is unknown.", "That check is of clean faces. Among spectators only two values were checked, water's binding among O on Ru and CO's barrier to burning among O on Rh (with 0.44 of a layer, against the measured 0.5), and the mean absolute error was 0.18 eV (20% of the mean size) in rev-vdW-DF2, 0.33 (37%) in r²SCAN+rVV10, 0.18 (21%) in optB88-vdW and 0.27 (30%) in RPBE. These are too few for a pass.", "A lower arrangement may exist. A fragment that is no step's reactant has seldom had such a start.", "Of 161 random states and tops on covered faces, a search twice as long from another seed found one lower by over 0.1 eV for 29 (18%), by 1.12 eV at most, and only a higher one for 25. It found one for 1 of the 2 that had none.", "In 14 random cases with no spin in the narrower cells, VASP's r²SCAN+rVV10 gave the saddles' heights over their two ends within 0.008 eV of this program's on average (1.0% of their mean size), and 0.04 eV at worst."], "search": "The learned potential PET-MAD relaxed 112 starts, and then 96 changes to the lowest. The starts brought the free molecule down onto the layer, so a lower form may lie behind a barrier. Another learned potential relaxed the lowest again, with more starts. DFT relaxed 4 of the proposed structures.", "reaction": "CoCp2(g) → CoCp2*", "its_energy_eV": {"covered": {"rev-vdW-DF2": -1.76, "optB88-vdW": -1.72, "RPBE": -0.26, "signs": "agree"}, "clean": {"rev-vdW-DF2": -1.41, "r²SCAN+rVV10": -1.33, "optB88-vdW": -1.4, "RPBE": -0.28}}, "rise_from_the_clean_face_eV": {"rev-vdW-DF2": -0.35, "optB88-vdW": -0.32, "RPBE": 0.02, "range": "0.37 eV, 161% of their mean size (0.03 eV without RPBE)", "signs": "too near zero to tell"}, "in_rev-vdW-DF2": {"bonded": "C to 1 Co (×2); C to 2 Co", "bonded_on_the_clean_face": "C to 1 Co (×2)", "bonds_to_the_slab_Å": {"C14–Co(l)": [2.06], "C16–Co(l)": [2.2, 2.24], "C18–Co(l)": [2.17]}, "own_bonds_Å": {"Co1–C2": 2.08, "Co1–C4": 2.06, "C2–C4": 1.43, "Co1–C6": 2.04, "C4–C6": 1.44, "Co1–C8": 2.06, "C6–C8": 1.43, "Co1–C10": 2.07, "C2–C10": 1.43, "C8–C10": 1.43, "Co1–C12": 2.01, "Co1–C14": 2.14, "C12–C14": 1.45, "Co1–C16": 2.18, "C14–C16": 1.5, "Co1–C18": 2.06, "C16–C18": 1.49, "Co1–C20": 2.0, "C12–C20": 1.43, "C18–C20": 1.44}, "bader_charge_e": 0.12, "bader_charges_e": {"Co1": 0.7, "C2": -0.1, "C4": -0.1, "C6": -0.1, "C8": -0.1, "C10": -0.1, "C12": -0.1, "C14": -0.19, "C16": -0.23, "C18": -0.2, "C20": -0.09}, "work_function_eV": {"the_layer_alone": 5.01, "with_it": 3.69}, "moment_of_the_cell_μB": {"the_layer_alone": 54.99, "with_it": 53.4}, "wavenumbers_cm-1": "34 37 41 62 74 99 109 193 216 309 321 324 366 380 416 459 512 562 567 719 741 780 796 805 809 810 812 816 841 852 864 884 888 914 925 992 998 1002 1032 1038 1041 1043 1110 1201 1222 1244 1282 1334 1336 1347 1360 1402 1411 3095 3097 3104 3118 3129 3131 3134 3144 3147 3156", "structure_Å": "Co1 0.00 0.00 5.98; C2 1.06 1.14 7.37; H3 1.90 1.78 7.13; C4 1.14 -0.25 7.69; H5 2.04 -0.85 7.75; C6 -0.20 -0.73 7.87; H7 -0.49 -1.75 8.10; C8 -1.10 0.37 7.69; H9 -2.19 0.33 7.74; C10 -0.32 1.52 7.36; H11 -0.70 2.50 7.11; C12 0.38 -1.44 4.64; H13 0.77 -2.43 4.88; C14 1.18 -0.31 4.23; H15 2.24 -0.19 4.47; C16 0.24 0.83 3.99; H17 0.53 1.87 4.13; C18 -1.12 0.31 4.28; H19 -2.02 0.91 4.44; C20 -1.00 -1.08 4.63; H21 -1.84 -1.74 4.85; Co(l) 1.22 0.01 2.20; Co(l) -1.10 0.92 2.19"}, "doubts": ["Some of these results are doubtful; see the notes after them."], "notes_on_the_results": {"doubts": ["CoCp2* has a moment, but r²SCAN+rVV10 would make the whole slab a magnet. So that method ran without spin, and its energy includes rev-vdW-DF2's change with spin, of -6.08 eV.", "CoCp2* has a moment in RPBE that differs from rev-vdW-DF2's by over 2 μB, so that energy may include the slab's own magnetism.", "On PET-MAD 13 of 112 starts of CoCp2* broke up, so it may split as it lands. Its state is only the lowest that stayed whole.", "CoCp2* on the clean face has a moment, but r²SCAN+rVV10 would make the whole slab a magnet. So that method ran without spin, and its energy includes rev-vdW-DF2's change with spin, of -0.00 eV.", "The layer alone has a moment, but r²SCAN+rVV10 would make the whole slab a magnet. So that method ran without spin, and its energy includes rev-vdW-DF2's change with spin, of -6.51 eV."]}, "run_times": ["a search for a fragment's layers with the learned potential PET-MAD (165 atoms): 9,446 s on 16 vCPUs (AMD EPYC).", "anneals by molecular dynamics, and relaxations with a learned potential, and not DFT (160 atoms): 124 s on one shared H100.", "relaxations with a learned potential, and not DFT, 2 runs (160 to 181 atoms): 2 to 36 s each on one shared H100.", "rev-vdW-DF2 relaxation of a slab in our DFT code, 8 runs (160 to 181 atoms): 483 to 7,757 s each on 16 vCPUs (AMD EPYC, Intel Xeon).", "rev-vdW-DF2 single point on a slab in our DFT code, with a search for lower electronic states, 6 runs (160 to 181 atoms): 92 to 882 s each on 16 vCPUs (AMD EPYC, Intel Xeon).", "a search for a fragment's poses with the learned potential PET-MAD (181 atoms): 4,143 s on 16 vCPUs (Intel Xeon).", "r²SCAN+rVV10 single point on a slab in our DFT code, with a search for lower electronic states, 2 runs (160 to 181 atoms): 490 to 687 s each on 16 vCPUs (AMD EPYC, Intel Xeon).", "optB88-vdW single point on a slab in our DFT code, with a search for lower electronic states, 2 runs (160 to 181 atoms): 1,872 to 2,169 s each on 16 vCPUs (AMD EPYC, Intel Xeon).", "RPBE single point on a slab in our DFT code, with a search for lower electronic states, 2 runs (160 to 181 atoms): 1,068 to 1,310 s each on 16 vCPUs (AMD EPYC).", "rev-vdW-DF2 force constants of an adsorbate by finite differences in our DFT code, 4 runs (181 atoms): 2,967 to 4,438 s each on 16 vCPUs (AMD EPYC, Intel Xeon)."]}